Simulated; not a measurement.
{"formula": "ZrRuRhAl", "space_group": "F-43m", "property": "Bader charges", "method": {"name": "r²SCAN, with Bader's analysis of the density", "program": "our DFT code", "known_error": "In our tests on over 100 crystals, our DFT code's and VASP's mean charges of an element differed by 0.01 e in the median, and by about 0.3 e at most, in perchlorates, where our DFT code's match a calculation with all the electrons."}, "notes": ["A Bader charge is not an oxidation state: in a salt it's usually smaller, and in an alloy it also counts how the atoms share the space.", "Our own script averages the atoms' charges, and gives any maximum of the density on a bond between two like atoms of a non-metal or metalloid to those atoms.", "Electrons between the atoms, as in an electride, count as an atom's unless the density has a maximum there."], "caution": "The crystal's structure or ground state is in some doubt; see the notes after the results.", "values": {"mean_charges_e": {"Zr": 1.67, "Ru": -1.59, "Rh": -1.64, "Al": 1.56}, "mean_basin_volumes_Å3": {"Zr": 11.9, "Ru": 21.2, "Rh": 20.9, "Al": 7.6}}, "structure": {"cell": {"a": 6.267}, "sites": [["Zr", "4a", 0, 0, 0], ["Ru", "4c", 0.25, 0.25, 0.25], ["Rh", "4d", 0.75, 0.75, 0.75], ["Al", "4b", 0.5, 0.5, 0.5]], "relaxed_in": "r²SCAN", "starting_structure": "a calculated one from the Alexandria database"}, "ground_state": {"method": "r²SCAN", "program": "our DFT code", "energy_above_hull_meV_per_atom": 0, "magnetic_order": "none"}, "notes_on_the_results": {"notes": ["The remaining notes are on the crystal's structure and ground state.", "The ground state's bands, in r²SCAN, touch or overlap only slightly, and that functional can close a real gap."]}, "run_times": {"this_property": ["Our DFT code, r²SCAN single point with Bader charges (4 atoms, 15×15×15 k-mesh): 12 s on 4 vCPUs (AMD EPYC)."]}}